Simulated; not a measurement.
{"formula": "Ca8AgAl2", "space_group": "Immm", "property": "magnetic moments under pressure", "method": {"name": "r²SCAN, from cells of slightly less and more volume with the shape and atoms relaxed, at 0 K", "program": "dft", "known_error": "In our tests of r²SCAN on three strongly magnetic metals, the net moment's fall with pressure was within 12% of the measured one in two of them, but three times too small in YFe₂, and in 29 crystals whose d ln m/d ln V was 1 or more, another meta-GGA found no magnetic order in half, and typically differed by a factor of two in the rest."}, "caution": "The crystal's structure or ground state is in some doubt; see the notes after the results.", "structure": {"cell": {"a": 5.249, "b": 9.087, "c": 14.675}, "sites": [["Ca", "4g", 0, 0.326, 0], ["Ca", "4i", 0, 0, 0.1331], ["Ca", "8l", 0, 0.2126, 0.3398], ["Ag", "2b", 0, 0.5, 0.5], ["Al", "4j", 0.5, 0, 0.3015]], "relaxed_in": "r²SCAN", "starting_structure": "a calculated one from the Alexandria database"}, "values": {"log_moment_slope_with_log_volume": 2.41, "hydrostatic_bulk_modulus_GPa": 25.2}, "ground_state": {"method": "r²SCAN", "program": "dft", "energy_above_hull_meV_per_atom": 88, "magnetic_order": "ferromagnetic", "kind_of_order_is_decided_in_this_method": false}, "notes_on_the_results": {"notes": ["With 2% less and more volume (steps of 0.02 in ln V), and the shape and atoms relaxed, in the same magnetic order, the pressure changes by +0.53 and −0.48 GPa, which is a bulk modulus of 25.2 GPa. Each 1% of volume changes a by 0.22%, b by 0.46% and c by 0.32%.", "The integral of the spin density's size, which is 0.17 μB per atom, changes by −4.80% when squeezed and by +4.82% when stretched, so d ln m/d ln V is 2.41. The net moment changes by −0.032 and +0.031 μB per formula unit.", "The remaining notes are on the crystal's structure and ground state.", "The magnetic order is undecided, since a rougher run with opposed spins, which are slight within the atomic spheres, ended near or below parallel spins and wasn't followed up. DFT often gives a metal weak moments that the real one lacks, so this one's may not be real."]}, "run_times": {"this_property": ["r²SCAN relaxation in a fixed cell, 6 runs (11 atoms, 288 k-points, spin-polarised): from 37 s (2 steps) to 88 s (3 steps) on 16 vCPUs (Intel Xeon), summing to 6.8 min."]}}